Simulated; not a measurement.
{"formula": "Sr8PtAu2", "space_group": "C2/m", "property": "electric field gradients and quadrupole couplings", "method": {"name": "r²SCAN", "program": "dft", "known_error": "These runs use's own PAW data, which differ from the ground state's."}, "notes": ["The gradients are for atoms at rest. Vzz is the tensor's principal value of largest size. A coupling is the size of eQVzz/h, for the isotope's tabulated quadrupole moment Q (Stone, IAEA, INDC(NDS)-0833, 2021). A site's number counts its element's sites in the structure's order.", "Spin–orbit coupling is left out, which can move the gradients at and beside Pt and Au. In our tests it moved some heavy elements' by next to nothing, and Bi's in Bi₂Se₃ by over half.", "We haven't compared a gradient at Pt with measurement, so the known error doesn't cover it."], "caution": "Some of these results are doubtful; see the notes after them.", "values": {"sites": {"Sr1": {"Vzz_1e21_V_per_m2": -7.0, "asymmetry": 0.04, "isotope": "87Sr", "quadrupole_coupling_size_MHz": 51.6, "highest_NQR_line_MHz": 8.61}, "Sr2": {"Vzz_1e21_V_per_m2": -3.26, "asymmetry": 0.95, "isotope": "87Sr", "quadrupole_coupling_size_MHz": 24.0, "highest_NQR_line_MHz": 3.69}, "Sr3": {"Vzz_1e21_V_per_m2": 4.64, "asymmetry": 0.92, "isotope": "87Sr", "quadrupole_coupling_size_MHz": 34.2, "highest_NQR_line_MHz": 5.29}, "Pt": {"Vzz_1e21_V_per_m2": -7.24, "asymmetry": 0.6}, "Au": {"Vzz_1e21_V_per_m2": -11.6, "asymmetry": 0.29, "Vzz_axis": "at 77° to its shortest bond (to Sr)", "isotope": "197Au", "quadrupole_coupling_size_MHz": 154, "highest_NQR_line_MHz": 77.9}}}, "structure": {"cell": {"a": 13.453, "b": 9.691, "c": 7.443, "beta": 107.92}, "sites": [["Sr", "4i", 0.1353, 0, 0.7529], ["Sr", "4i", 0.421, 0, 0.2324], ["Sr", "8j", 0.1439, 0.2042, 0.2524], ["Pt", "2a", 0, 0, 0], ["Au", "4i", 0.3152, 0, 0.5565]], "relaxed_in": "r²SCAN", "starting_structure": "a calculated one from the Alexandria database"}, "ground_state": {"method": "r²SCAN", "program": "dft", "energy_above_hull_meV_per_atom": 20, "magnetic_order": "none"}, "notes_on_the_results": {"notes": ["By Löwdin's projections in the DFT code, Au's d orbitals hold 9.69 electrons, and dxy + dx²−y² − (dxz + dyz)/2 − dz² is −0.01, with z along the axis of Vzz. These counts move charge from anions to cations, so they compare only between sites with like neighbours, and to about 0.03 electron. A positive imbalance makes Vzz more positive, but uneven p orbitals, which aren't counted, often outweigh it.", "The gradient at Pt is what is left of large parts that cancel.", "The gradient at Au is less sure than the known error says. Those of linear gold(I) were 11 to 38% too small, and those of square-planar gold(III) up to 1.9 mm/s off, most of all where the measured one is near zero.", "At Sr1, Sr2, Sr3 and Pt, a coarser mesh of k-points may change the gradient by up to a quarter, or by 0.04 × 10²¹ V/m² where it is small.", "Where the asymmetry is near 1, Vzz's sign and axis say little."]}, "run_times": {"this_property": ["r²SCAN single point with electric field gradients (11 atoms, 441 k-points): 2.0 min on 4 vCPUs (Intel Xeon).", "r²SCAN single point with electric field gradients on a coarser k-mesh as a check (11 atoms, 196 k-points): 36 s on 4 vCPUs (Intel Xeon).", "r²SCAN single point (11 atoms, 196 k-points): 26 s on 16 vCPUs (AMD EPYC).", "Together these used 17 vCPU-minutes."]}}